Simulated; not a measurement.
{"formula": "Ba2V2O7", "space_group": "C2/m", "property": "infrared spectrum", "method": {"name": "r²SCAN, from the harmonic vibrations at Γ and the Born charges", "program": "dft", "known_error": "In our tests of r²SCAN on 200 measured infrared and Raman lines of 41 crystals, half of the frequencies were within 1.6% and nine in ten within 7%, soft ones worst, but no intensity was compared with a measurement."}, "notes": ["By symmetry, the optical modes are 8Ag + 7Bg, seen in Raman spectra alone; and 6Au + 9Bu, seen in infrared spectra alone.", "Only a few kinds of bond are examined in naming a mode's motion, so it may also stretch others.", "The lines are at their harmonic, transverse frequencies. Stability away from Γ wasn't calculated. Intensities are areas, averaged over directions and for a mole of the formula as it's written. A relative one has the largest as 100, and is null where symmetry forbids the line. Brackets give the direction of the field that is absorbed. Only the main shares of the kinetic energy are given.", "The remaining notes are on the crystal's structure and ground state.", "In our tests on thirteen oxides of pentavalent V, the gap in r²SCAN was from 13% narrower than the measured one to 30% wider, and more often wider."], "caution": "Some of these results are doubtful; see the notes after them.", "values": {"infrared_active_lines": 15, "strongest_line_cm-1": 747, "its_intensity_km_per_mol": 3117, "total_intensity_km_per_mol": 9717, "highest_polar_longitudinal_frequency_cm-1": 951, "lines": [{"frequency_cm-1": 22, "symmetry": "Bg", "relative_intensity": null, "raman_active": true, "kinetic_energy": "Ba 87%"}, {"frequency_cm-1": 78, "symmetry": "Ag", "relative_intensity": null, "raman_active": true, "kinetic_energy": "Ba 57%, O 28%, V 15%"}, {"frequency_cm-1": 84, "symmetry": "Au (∥ b)", "relative_intensity": 3, "raman_active": false, "kinetic_energy": "O 67%, Ba 22%"}, {"frequency_cm-1": 86, "symmetry": "Bu (⊥ b)", "relative_intensity": 1, "raman_active": false, "kinetic_energy": "O 87%", "motion": "bends V₂O₇ groups"}, {"frequency_cm-1": 109, "symmetry": "Bg", "relative_intensity": null, "raman_active": true, "kinetic_energy": "Ba 73%, V 15%"}, {"frequency_cm-1": 113, "symmetry": "Bu (⊥ b)", "relative_intensity": 9, "raman_active": false, "kinetic_energy": "Ba 42%, O 36%, V 23%"}, {"frequency_cm-1": 128, "symmetry": "Bg", "relative_intensity": null, "raman_active": true, "kinetic_energy": "O 72%, Ba 17%", "motion": "turns V₂O₇ groups"}, {"frequency_cm-1": 136, "symmetry": "Ag", "relative_intensity": null, "raman_active": true, "kinetic_energy": "O 44%, Ba 40%, V 16%", "motion": "turns V₂O₇ groups"}, {"frequency_cm-1": 138, "symmetry": "Au (∥ b)", "relative_intensity": 0, "raman_active": false, "kinetic_energy": "O 98%", "motion": "bends V₂O₇ groups"}, {"frequency_cm-1": 154, "symmetry": "Bu (⊥ b)", "relative_intensity": 9, "raman_active": false, "kinetic_energy": "O 37%, Ba 36%, V 27%"}, {"frequency_cm-1": 188, "symmetry": "Au (∥ b)", "relative_intensity": 10, "raman_active": false, "kinetic_energy": "O 66%, Ba 21%"}, {"frequency_cm-1": 190, "symmetry": "Bg", "relative_intensity": null, "raman_active": true, "kinetic_energy": "O 61%, Ba 22%, V 17%", "motion": "turns V₂O₇ groups"}, {"frequency_cm-1": 235, "symmetry": "Ag", "relative_intensity": null, "raman_active": true, "kinetic_energy": "O 75%, V 24%", "motion": "bends V₂O₇ groups"}, {"frequency_cm-1": 273, "symmetry": "Ag", "relative_intensity": null, "raman_active": true, "kinetic_energy": "O 77%, V 22%", "motion": "bends V₂O₇ groups"}, {"frequency_cm-1": 279, "symmetry": "Bg", "relative_intensity": null, "raman_active": true, "kinetic_energy": "O 89%", "motion": "bends V₂O₇ groups"}, {"frequency_cm-1": 316, "symmetry": "Bu (⊥ b)", "relative_intensity": 0, "raman_active": false, "kinetic_energy": "O 89%", "motion": "bends V₂O₇ groups"}, {"frequency_cm-1": 335, "symmetry": "Bu (⊥ b)", "relative_intensity": 0, "raman_active": false, "kinetic_energy": "O 86%", "motion": "bends V₂O₇ groups"}, {"frequency_cm-1": 357, "symmetry": "Ag", "relative_intensity": null, "raman_active": true, "kinetic_energy": "O 87%", "motion": "bends V₂O₇ groups"}, {"frequency_cm-1": 360, "symmetry": "Au (∥ b)", "relative_intensity": 0, "raman_active": false, "kinetic_energy": "O 85%", "motion": "bends V₂O₇ groups"}, {"frequency_cm-1": 373, "symmetry": "Bu (⊥ b)", "relative_intensity": 9, "raman_active": false, "kinetic_energy": "O 79%, V 21%", "motion": "bends V₂O₇ groups"}, {"frequency_cm-1": 378, "symmetry": "Bg", "relative_intensity": null, "raman_active": true, "kinetic_energy": "O 92%", "motion": "bends V₂O₇ groups"}, {"frequency_cm-1": 406, "symmetry": "Au (∥ b)", "relative_intensity": 0, "raman_active": false, "kinetic_energy": "O 97%", "motion": "bends V₂O₇ groups"}, {"frequency_cm-1": 479, "symmetry": "Ag", "relative_intensity": null, "raman_active": true, "kinetic_energy": "V 64%, O 36%", "motion": "stretches V–O symmetrically"}, {"frequency_cm-1": 747, "symmetry": "Bu (⊥ b)", "relative_intensity": 100, "raman_active": false, "kinetic_energy": "O 76%, V 24%", "motion": "stretches V–O"}, {"frequency_cm-1": 818, "symmetry": "Au (∥ b)", "relative_intensity": 80, "raman_active": false, "kinetic_energy": "O 64%, V 36%", "motion": "stretches V–O antisymmetrically"}, {"frequency_cm-1": 829, "symmetry": "Bu (⊥ b)", "relative_intensity": 88, "raman_active": false, "kinetic_energy": "O 64%, V 36%", "motion": "stretches V–O antisymmetrically"}, {"frequency_cm-1": 837, "symmetry": "Ag", "relative_intensity": null, "raman_active": true, "kinetic_energy": "O 66%, V 34%", "motion": "stretches V–O antisymmetrically"}, {"frequency_cm-1": 848, "symmetry": "Bg", "relative_intensity": null, "raman_active": true, "kinetic_energy": "O 63%, V 37%", "motion": "stretches V–O antisymmetrically"}, {"frequency_cm-1": 908, "symmetry": "Bu (⊥ b)", "relative_intensity": 2, "raman_active": false, "kinetic_energy": "O 100%", "motion": "stretches V–O"}, {"frequency_cm-1": 908, "symmetry": "Ag", "relative_intensity": null, "raman_active": true, "kinetic_energy": "O 87%", "motion": "stretches V–O symmetrically"}]}, "structure": {"cell": {"a": 8.005, "b": 10.128, "c": 5.053, "beta": 99.84}, "sites": [["Ba", "4g", 0, 0.2951, 0], ["V", "4i", 0.2138, 0, 0.43], ["O", "2c", 0, 0, 0.5], ["O", "4i", 0.3537, 0, 0.7186], ["O", "8j", 0.2426, 0.1368, 0.2519]], "relaxed_in": "r²SCAN", "starting_structure": "a calculated one from the Alexandria database"}, "ground_state": {"method": "r²SCAN", "program": "dft", "energy_above_hull_meV_per_atom": 64, "magnetic_order": "none"}, "notes_on_the_results": {"notes": ["The second strongest line, at 829 cm⁻¹, is 88% as strong as the strongest, so a small error could make them change places.", "The Born charges, as means over directions and each element's atoms, are 2.95 for Ba, 3.86 for V and −1.95 for O. A line's dipole needn't follow from the mean Born charges, since their principal values run from −5.46 to −0.56 for O.", "The remaining notes are on the crystal's structure and ground state.", "The crystal lies 64 meV per atom above another structure of this formula, one from the Materials Project in space group P-1."]}, "run_times": {"this_property": ["r²SCAN DFPT Γ-point phonons, permittivity and Born charges with their ground state (11 atoms, 48 k-points, further k-points of its own for the field's response): 29 s on 16 vCPUs (Intel Xeon)."]}}